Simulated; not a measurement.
{"formula": "C", "space_group": "P6_3/mmc", "property": "Bader charges", "method": {"name": "r²SCAN+rVV10, with Bader's analysis of the density", "program": "our DFT code", "known_error": "In our tests on over 100 crystals, our DFT code's and VASP's mean charges of an element differed by 0.01 e in the median, and by about 0.3 e at most, in perchlorates, where our DFT code's match a calculation with all the electrons."}, "notes": ["A Bader charge is not an oxidation state: in a salt it's usually smaller, and in an alloy it also counts how the atoms share the space.", "Our own script averages the atoms' charges, and gives any maximum of the density on a bond between two like atoms of a non-metal or metalloid to those atoms.", "Electrons between the atoms, as in an electride, count as an atom's unless the density has a maximum there."], "caution": "The crystal's structure or ground state is in some doubt; see the notes after the results.", "values": {"mean_charges_e": {"C": 0.0}, "mean_basin_volumes_Å3": {"C": 8.7}}, "structure": {"cell": {"a": 2.455, "c": 6.679}, "sites": [["C", "2b", 0, 0, 0.25], ["C", "2c", "1/3", "2/3", 0.25]], "relaxed_in": "r²SCAN+rVV10", "starting_structure": "a calculated one from the Materials Project"}, "ground_state": {"method": "r²SCAN+rVV10", "program": "our DFT code", "energy_above_hull_meV_per_atom": 0, "magnetic_order": "none"}, "notes_on_the_results": {"notes": ["The remaining notes are on the crystal's structure and ground state.", "The crystal's relaxation moved far from the starting structure.", "The ground state's bands, in r²SCAN+rVV10, touch or overlap only slightly, and that functional can close a real gap."]}, "run_times": {"this_property": ["Our DFT code, r²SCAN+rVV10 single point with Bader charges (4 atoms, 7,290 k-points): 8 s on 4 vCPUs (AMD EPYC)."]}}